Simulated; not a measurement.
{"formula": "Mg2Ti3O8", "space_group": "P6_3mc", "property": "point defect", "of": {"defect": "Mg vacancy", "site": ["Mg", "2b", "1/3", "2/3", 0]}, "method": {"name": "r²SCAN supercell at one k-point, searched from several starting structures in PBEsol, corrected for its size, and set against HSE06's band edges", "program": "VASP 6.6.1, with our DFT code for the band edges and the permittivity, and pydefect 0.10.1 for the correction"}, "notes": ["At a charge of 0 or above, the vacancy's holes can bond the anions around it in many ways. So further starting structures brought those anions together, or moved one towards the empty site. The most promising new structures, if any, were also relaxed in r²SCAN, and count where it finds them clearly lower. A still lower one isn't ruled out.", "The remaining notes are on the crystal's structure and ground state.", "In a wide-gap oxide of Ti, V, Nb, Ta, Mo or W, the gap in r²SCAN is typically 0 to 15% below the measured edge of absorption, by our tests."], "caution": "Some of these results are doubtful; see the notes after them.", "structure": {"cell": {"a": 5.915, "c": 9.341}, "sites": [["Mg", "2b", "1/3", "2/3", 0], ["Mg", "2b", "1/3", "2/3", 0.3931], ["Ti", "6c", 0.1628, 0.8372, 0.6726], ["O", "2a", 0, 0, 0.0649], ["O", "2b", "1/3", "2/3", 0.7856], ["O", "6c", 0.1634, 0.8366, 0.2713], ["O", "6c", 0.4811, 0.5189, 0.5503]], "relaxed_in": "r²SCAN", "starting_structure": "a calculated one from the Materials Project"}, "values": {"host_band_gap_eV": 4.39, "stable_charges": [4, 3, 2, -2], "transition_levels": [{"charges": "+4/+3", "above_valence_band_eV": 0.87, "below_conduction_band_eV": 3.52}, {"charges": "+3/+2", "above_valence_band_eV": 1.31, "below_conduction_band_eV": 3.08}, {"charges": "+2/-2", "above_valence_band_eV": 1.47, "below_conduction_band_eV": 2.92}], "formation_energy_with_fermi_level_at_valence_band_top_eV": {"+4": -1.7, "+3": -0.82, "+2": 0.49, "+1": 2.5, "-2": 6.38}, "formation_energy_with_fermi_level_in_mid_gap_eV": 1.98, "growth_for_these_energies": {"favours_the_defect": "most", "chemical_potentials_from_elements_at_0_K_eV": {"Mg": -5.11}, "in_equilibrium_with": ["the phases into which the crystal would decompose, in its place", "O₂ gas at 1000 K and 1 bar", "solid MgTi₂O₅ from the Materials Project", "solid MgTiO₃ from the Materials Project"]}, "opposite_growth": {"chemical_potentials_from_elements_at_0_K_eV": {"Mg": -2.37}, "in_equilibrium_with": ["the phases into which the crystal would decompose, in its place", "solid MgTi₂O₅ from the Materials Project", "solid MgTiO₃ from the Materials Project", "solid Mg₁₁Ti₂₅O₆₀ from the Materials Project"], "adds_to_formation_energy_eV": 2.75}, "unpaired_electrons": {"+4": 0, "+3": 1, "+2": 2, "-2": 0}}, "ground_state": {"method": "r²SCAN", "program": "our DFT code", "energy_above_hull_meV_per_atom": 48, "magnetic_order": "none"}, "notes_on_the_results": {"notes": ["Charges from +4 to −2 were calculated, in a supercell of 78 atoms whose images lie 10.2 Å apart. There, at one mean-value k-point, away from Γ, VASP relaxed 48 defect structures with PBEsol, and then, with r²SCAN, the best at each charge that the defect held. A relaxation stops, often at its first step in the second functional, once it is predicted to gain under 4 meV more in the first or 8 meV in the second, and that gain is counted. One that runs out of steps may have up to 50 meV left. The size correction (after Kumagai and Oba) uses a static permittivity of 8 to 83 by axis. Of two sites it is on the one that is lowest at a charge of −2, by 0.16 eV in PBEsol. Its other charges were started only there, and on another site its levels may differ.", "Aligned by the mean electrostatic potential, HSE06's valence-band top lies 0.69 eV below r²SCAN's, and its conduction-band bottom 0.55 eV above r²SCAN's, whose gap is 3.15 eV with the supercell's settings. Unless it is said below, a deep level stays put while those edges move, so its depth changes by that edge's shift.", "The level (+2/−2) takes more than one electron at once (negative U), and there the charge +1 lies 0.54 eV higher, 0 lies 1.17 eV higher and −1 lies 0.14 eV higher with its hole self-trapped (and its self-interaction taken out).", "At a charge of −2, its 4 nearest O (at first 1.96 to 2.00 Å away) move about 0.05 Å outwards. At a charge of +2, with two unpaired electrons and 86% of the atoms' spin on two O, one O atom nearby moves 2.0 Å, into the empty site, and then has 1 O at 1.25 Å. At a charge of +3, with one unpaired electron and 83% of the atoms' spin on two O, one O atom nearby moves 2.1 Å, into the empty site, and then has 2 O at 1.29 to 1.45 Å. At a charge of +4, one O atom nearby moves 1.9 Å, into the empty site, and then has 2 O at 1.38 to 1.48 Å, while one other O atom moves 1.6 Å towards the site, and 4 atoms have between them formed 3 O–O bonds of 1.38 to 1.48 Å.", "These energies put the crystal 48 meV per atom above its competing phases of other formulas, so it is taken as level with them, which narrows the chemical potentials' range or fixes them.", "The following capture's numbers are only for information, and aren't settled, since one of its two states is never stable. At a charge of −1 the defect can capture an electron from the conduction-band bottom, which frees 3.06 eV. The atoms then move, by 2.2 amu^½ Å in mass-weighted distance, and give 1.37 eV to phonons, so the emission peaks at 1.69 eV. Of that relaxation, 0.44 eV is the correction for the cell's size, mostly for the ions' polarisation beyond it. The motion and its forces are only those within the cell. By the forces that set off that motion, the phonons' mean energy is 63 meV, and so the Huang–Rhys factor is 22. That makes the band 0.69 eV wide at half its height in the cold, and 0.75 eV at 300 K. The two states' parabolas cross 0.52 eV up, which is the classical barrier to capture without light. Any error in HSE06's gap passes into these energies. This capture is at the level (−1/−2), 1.34 eV above the valence-band top and 3.06 eV below the conduction-band bottom. That isn't among the levels above, since the state at a charge of −1 misses being stable by 0.14 eV where it comes nearest. In that state the hole traps itself. 68% of its orbital is on one O, with 15% in all on two more O nearby. The first O's 2 bonds to Ti, of 1.85 to 1.93 Å, lengthen by between 0.14 and 0.17 Å, and its bond to Mg, of 2.09 Å, hardly changes.", "With the Fermi level at the valence-band top, the formation energy is 4.60 eV at a charge of 0 and 5.04 eV at −1. By these runs those charges are never stable.", "O₂ is taken as no richer than at 1000 K and 1 bar, and all else is at 0 K. With the Fermi level less than 0.42 eV above the valence-band top, or less than 1.20 eV below the conduction-band bottom, its energy is below zero, so it would form until it had pushed the Fermi level back.", "By this method, the last hole at a charge of +4 is bound hardly more deeply, if at all, than one that traps itself in the perfect crystal, which gains 0.96 eV with its self-interaction avoided. So it may belong or pass to the host, and that charge may not be stable. Each charge's spin was chosen at a k-point that splits degenerate levels, and in PBEsol unless another came close there, so a higher one may be the true one. Only the nearest neighbours are listed, so longer bonds may be left out. In such a compound of Ti, HSE06's gap may be too wide as well as too narrow, and the levels' depths err with it. The edges' error also passes into the formation energies of charged states, and of those with a shallow or localised carrier.", "The remaining notes are on the crystal's structure and ground state.", "Learned potentials relaxed some other structures of this formula and put them higher, and DFT didn't calculate them, so one may still be lower."], "on_the_method": {"known_error": "This sort of defect wasn't checked systematically, but donors' levels deeper than 0.1 eV were 0.4 eV from measured ones on average, and anion vacancies' 0.6 eV; formation energies were 0.5 eV off for Schottky and Frenkel pairs, nearly all in halides, and a like calculation of neutral oxygen vacancies was 0.8 eV off."}}, "run_times": {"this_property": ["Our DFT code, r²SCAN single point (26 atoms, 48 k-points): 7 s on 4 vCPUs (Intel Xeon 6975P-C).", "Our DFT code, HSE06 single point with band energies (26 atoms, 32 k-points, bands at 1 k-point): 62 s on 16 vCPUs (AMD EPYC).", "Our DFT code, r²SCAN single point with band energies (26 atoms, 75 k-points, bands at 4 k-points): 15 s on 4 vCPUs (Intel Xeon 6975P-C).", "Our DFT code, r²SCAN DFPT Γ-point phonons, permittivity and Born charges with their ground state (26 atoms, 48 k-points, further k-points of its own for the field's response): 72 s on 16 vCPUs (AMD EPYC).", "pydefect, finite-size charge corrections, 54 runs: 2 to 7 s each on 4 vCPUs, summing to 2.2 min.", "Its runs, timed or not, include those on the perfect crystal, and any on an element, but not those behind its hull of competing phases."]}}